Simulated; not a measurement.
{"formula": "LiBC2O4F2", "space_group": "Cmcm", "property": "quasiparticle band gap", "method": {"name": "G₀W₀ from r²SCAN, without phonons or spin–orbit coupling", "program": "dft", "known_error": "In our tests on 11 crystals to which it gave over 7 eV, G₀W₀ from r²SCAN missed the measured band gap by 0.45 eV on average and by up to 0.9, and was too wide in all five oxides and too narrow in three of four fluorides."}, "notes": ["Excitons absorb light below this gap: by some tens of meV in a covalent semiconductor, by up to several tenths of an eV in an oxide, and by 1 to 4 eV where molecular ions or separate groups, such as NO₂⁻ or VO₄³⁻, hold them.", "The DFT code gives the quasiparticle levels, and our own scripts extrapolate them in plane waves and k-points and interpolate them onto a denser mesh of k-points.", "Coordinates of k are in the reciprocal axes of the conventional cell."], "structure": {"cell": {"a": 6.287, "b": 11.427, "c": 6.286}, "sites": [["Li", "4c", 0, 0.0303, 0.25], ["B", "4c", 0, 0.5988, 0.25], ["C", "8f", 0, 0.2117, 0.6286], ["O", "8f", 0, 0.1224, 0.5241], ["O", "8f", 0, 0.3191, 0.5613], ["F", "8g", 0.1803, 0.5309, 0.25]], "relaxed_in": "r²SCAN", "starting_structure": "a calculated one from the Materials Project"}, "values": {"band_gap_eV": 8.41, "gap_type": "indirect", "valence_top_at": "zone-boundary point k = (0, 0, 0.5)", "conduction_bottom_at": "near k = (0.51, 0, 0)", "least_direct_gap_eV": 8.57, "least_direct_gap_at": "near k = (0.31, 0.04, 0.33)", "numerical_error_eV": 0.08, "quasiparticle_weight_at_valence_top": 0.82, "quasiparticle_weight_at_conduction_bottom": 0.84, "gap_between_the_same_states_in_r²SCAN_eV": 4.22, "gap_between_the_same_states_with_bare_exchange_eV": 14.5}, "ground_state": {"method": "r²SCAN", "program": "dft", "energy_above_hull_meV_per_atom": 82, "band_gap_eV": 4.21, "magnetic_order": "none"}, "notes_on_the_results": {"notes": ["On 32 k-points, with the screening and the empty bands cut off at 100 eV, G₀W₀'s gap is an unconverged 8.11 eV. Extrapolating the mesh, from 8 and 32 points, changes that by 0.00 eV. Extrapolating the basis, by runs with harder PAW files and cutoffs of up to 260 eV on a coarser mesh, and by a remainder that is fitted to higher cutoffs in small cells, changes it by +0.30 eV. The numerical error is about ±0.08 eV, mostly from the basis.", "Leaving out phonons usually makes so wide a gap wider than the real one, but G₀W₀ itself can fall short here, and the two errors then partly cancel: against measured gaps with the phonons' narrowing removed, G₀W₀ from r²SCAN was 0.3 eV too narrow in MgO and 0.9 in LiF."]}, "run_times": {"this_property": ["G₀W₀@r²SCAN quasiparticle energies with their ground state, 4 runs (20 atoms): from 15 s (6 k-points, 565 bands, 100 eV screening cutoff) to 60 s (6 k-points, 1,139 bands, 165 eV screening cutoff) on 4 vCPUs (Intel Xeon), summing to 2.1 min.", "G₀W₀@r²SCAN quasiparticle energies with their ground state, 2 runs (20 atoms): 23 s (32 k-points, 565 bands, 100 eV screening cutoff) and 54 s (6 k-points, 2,202 bands, 260 eV screening cutoff) on 16 vCPUs (Intel Xeon).", "r²SCAN single point with band energies (20 atoms, 36 k-points, bands at 7 k-points): 8 s on 4 vCPUs (Intel Xeon).", "Together these used 30 vCPU-minutes."]}}